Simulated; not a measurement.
{"series": "The ions of Hf(OEt)ₙ, in the gas", "what_changes": "the number of OEt ligands, n", "about": "These values are gathered from the members' own records, and the series may have further members that aren't given here. A pair of members is compared in the methods that have both. The methods disagree on it if two put it in opposite orders, each by more than any stated margin, and it's otherwise too close to tell if one is within that margin. Signs are counted likewise. A percentage is null where the mean size is within the margin. Agreement between methods doesn't show that they're right.", "quantities": [{"quantity": "the vertical ionisation energy, in eV", "methods_and_checks": ["Single points in PySCF, in a triple-zeta basis with diffuse functions (quadruple zeta for CCSD(T)), on ωB97X-D3(BJ) structures, with a shared spin–orbit shift and, unless the value is vertical, zero-point energy. A member may never have been made. The check that follows covers only the members that are marked as within it. On 24 measured vertical ionisation energies of transition metals' compounds (d⁰ and d¹⁰ halides and oxides, metallocenes and two carbonyls), ωB97M-V is off by a mean of 0.22 eV (2.3%), which passes the limit of 5% that was set beforehand, as do its trends."], "members": [{"member": "Hf(OEt)", "note": "In ωB97M-V, Hf(OEt)⁺ at the neutral's structure is a mixture of spins (⟨S²⟩ is 0.17, against 0.00 for a pure singlet), and no energy is corrected for that.", "ωB97M-V": 6.2, "PBE0-D3(BJ)": 6.2, "r²SCAN-D4": 6.15, "B2GP-PLYP-D3(BJ)": 6.17, "CCSD(T)": 6.22}, {"member": "Hf(OEt)2", "ωB97M-V": 6.55, "PBE0-D3(BJ)": 6.28, "r²SCAN-D4": 6.09, "B2GP-PLYP-D3(BJ)": 6.37, "CCSD(T)": 6.56}, {"member": "Hf(OEt)3", "ωB97M-V": 6.1, "PBE0-D3(BJ)": 6.15, "r²SCAN-D4": 6.22, "B2GP-PLYP-D3(BJ)": 6.05}, {"member": "Hf(OEt)4", "ωB97M-V": 9.46, "PBE0-D3(BJ)": 8.82, "r²SCAN-D4": 8.34, "B2GP-PLYP-D3(BJ)": 9.33}], "agreement": {"margin": 0.05, "all methods": {"on_each_member's_sign": {"agree": 4, "disagree": 0}, "on_each_pair's_order": {"agree": 3, "disagree": 3}}, "PBE0-D3(BJ) against ωB97M-V": {"on_each_member's_sign": {"agree": 4, "disagree": 0}, "on_each_pair's_order": {"agree": 5, "disagree": 0, "too_close_to_tell": 1}, "mean_difference": -0.215, "mean_absolute_difference_as_percent_of_the_mean_size": 3.4, "mean_absolute_difference_in_changes_between_members_as_percent_of_their_mean_size": 22.4}, "r²SCAN-D4 against ωB97M-V": {"on_each_member's_sign": {"agree": 4, "disagree": 0}, "on_each_pair's_order": {"agree": 3, "disagree": 3}, "mean_difference": -0.378, "mean_absolute_difference_as_percent_of_the_mean_size": 6.2, "mean_absolute_difference_in_changes_between_members_as_percent_of_their_mean_size": 39.6}, "B2GP-PLYP-D3(BJ) against ωB97M-V": {"on_each_member's_sign": {"agree": 4, "disagree": 0}, "on_each_pair's_order": {"agree": 6, "disagree": 0}, "mean_difference": -0.0975, "mean_absolute_difference_as_percent_of_the_mean_size": 1.4, "mean_absolute_difference_in_changes_between_members_as_percent_of_their_mean_size": 5.1}, "CCSD(T) against ωB97M-V": {"on_each_member's_sign": {"agree": 2, "disagree": 0}, "on_each_pair's_order": {"agree": 1, "disagree": 0}, "mean_difference": 0.015, "mean_absolute_difference_as_percent_of_the_mean_size": 0.2, "mean_absolute_difference_in_changes_between_members_as_percent_of_their_mean_size": 2.9}}}, {"quantity": "the adiabatic ionisation energy, in eV", "methods_and_checks": ["Single points in PySCF, in a triple-zeta basis with diffuse functions (quadruple zeta for CCSD(T)), on ωB97X-D3(BJ) structures, with a shared spin–orbit shift and, unless the value is vertical, zero-point energy. A member may never have been made. Each ion has the lowest form that any start reached. Other isomers weren't searched for, and may lie lower. The check that follows covers only the members that are marked as within it. On 23 measured adiabatic ionisation energies of transition metals' compounds (small oxides, carbonyls, Cp compounds and three monofluorides), ωB97M-V is off by a mean of 0.22 eV (2.9%), which passes the limit of 5% that was set beforehand, as do its trends."], "members": [{"member": "Hf(OEt)", "note": "In the reference determinant of CCSD(T), Hf(OEt)⁺ is a mixture of spins (⟨S²⟩ is 0.42, against 0.00 for a pure singlet), which makes CCSD(T) less sure.", "ωB97M-V": 6.02, "PBE0-D3(BJ)": 6.04, "r²SCAN-D4": 6.01, "B2GP-PLYP-D3(BJ)": 5.93, "CCSD(T)": 6.05}, {"member": "Hf(OEt)2", "ωB97M-V": 6.21, "PBE0-D3(BJ)": 5.91, "r²SCAN-D4": 5.68, "B2GP-PLYP-D3(BJ)": 6.04, "CCSD(T)": 6.25}, {"member": "Hf(OEt)3", "ωB97M-V": 5.79, "PBE0-D3(BJ)": 5.81, "r²SCAN-D4": 5.83, "B2GP-PLYP-D3(BJ)": 5.75}, {"member": "Hf(OEt)4", "note": "In r²SCAN-D4 the adiabatic ionisation energy is above the vertical one, by up to 0.13 eV in electronic energy, which a method's own lowest structures and states couldn't give. These are single points on ωB97X-D3(BJ)'s, so at least one of the two values is poor there.", "ωB97M-V": 8.82, "PBE0-D3(BJ)": 8.61, "r²SCAN-D4": 8.43, "B2GP-PLYP-D3(BJ)": 8.89}], "agreement": {"margin": 0.05, "all methods": {"on_each_member's_sign": {"agree": 4, "disagree": 0}, "on_each_pair's_order": {"agree": 4, "disagree": 2}}, "PBE0-D3(BJ) against ωB97M-V": {"on_each_member's_sign": {"agree": 4, "disagree": 0}, "on_each_pair's_order": {"agree": 5, "disagree": 1}, "mean_difference": -0.118, "mean_absolute_difference_as_percent_of_the_mean_size": 2.0, "mean_absolute_difference_in_changes_between_members_as_percent_of_their_mean_size": 12.8}, "r²SCAN-D4 against ωB97M-V": {"on_each_member's_sign": {"agree": 4, "disagree": 0}, "on_each_pair's_order": {"agree": 4, "disagree": 2}, "mean_difference": -0.223, "mean_absolute_difference_as_percent_of_the_mean_size": 3.6, "mean_absolute_difference_in_changes_between_members_as_percent_of_their_mean_size": 22.5}, "B2GP-PLYP-D3(BJ) against ωB97M-V": {"on_each_member's_sign": {"agree": 4, "disagree": 0}, "on_each_pair's_order": {"agree": 6, "disagree": 0}, "mean_difference": -0.0575, "mean_absolute_difference_as_percent_of_the_mean_size": 1.4, "mean_absolute_difference_in_changes_between_members_as_percent_of_their_mean_size": 8.3}, "CCSD(T) against ωB97M-V": {"on_each_member's_sign": {"agree": 2, "disagree": 0}, "on_each_pair's_order": {"agree": 1, "disagree": 0}, "mean_difference": 0.035, "mean_absolute_difference_as_percent_of_the_mean_size": 0.6, "mean_absolute_difference_in_changes_between_members_as_percent_of_their_mean_size": 5.3}}}, {"quantity": "the adiabatic electron affinity, in eV", "methods_and_checks": ["Single points in PySCF, in a triple-zeta basis with diffuse functions (quadruple zeta for CCSD(T)), on ωB97X-D3(BJ) structures, with a shared spin–orbit shift and, unless the value is vertical, zero-point energy. A member may never have been made. Each ion has the lowest form that any start reached. Other isomers weren't searched for, and may lie lower. The check that follows covers only the members that are marked as within it. On 36 measured adiabatic electron affinities of transition metals' compounds (mostly oxides and carbonyls, with only two halides), ωB97M-V is off by a mean of 0.20 eV (9.8%), which passes the limit of 12% that was set beforehand, as do its trends."], "members": [{"member": "Hf(OEt)", "note": "The lowest form found of Hf(OEt)⁻ doesn't hold its electron in ωB97M-V."}, {"member": "Hf(OEt)2", "ωB97M-V": 0.1, "PBE0-D3(BJ)": 0.22, "r²SCAN-D4": 0.43, "B2GP-PLYP-D3(BJ)": 0.09, "CCSD(T)": 0.11}, {"member": "Hf(OEt)3", "ωB97M-V": 0.33, "PBE0-D3(BJ)": 0.27, "r²SCAN-D4": 0.22, "B2GP-PLYP-D3(BJ)": 0.35}, {"member": "Hf(OEt)4", "note": "In ωB97M-V the anion lies above the neutral and a free electron, so it's at best metastable.", "ωB97M-V": -0.73, "PBE0-D3(BJ)": -0.7, "r²SCAN-D4": -0.59, "B2GP-PLYP-D3(BJ)": -0.78}], "agreement": {"margin": 0.05, "all methods": {"on_each_member's_sign": {"agree": 3, "disagree": 0}, "on_each_pair's_order": {"agree": 2, "disagree": 1}}, "PBE0-D3(BJ) against ωB97M-V": {"on_each_member's_sign": {"agree": 3, "disagree": 0}, "on_each_pair's_order": {"agree": 2, "disagree": 0, "too_close_to_tell": 1}, "mean_difference": 0.03, "mean_absolute_difference_as_percent_of_the_mean_size": 18.1, "mean_absolute_difference_in_changes_between_members_as_percent_of_their_mean_size": 17.0}, "r²SCAN-D4 against ωB97M-V": {"on_each_member's_sign": {"agree": 3, "disagree": 0}, "on_each_pair's_order": {"agree": 2, "disagree": 1}, "mean_difference": 0.12, "mean_absolute_difference_as_percent_of_the_mean_size": 50.0, "mean_absolute_difference_in_changes_between_members_as_percent_of_their_mean_size": 41.5}, "B2GP-PLYP-D3(BJ) against ωB97M-V": {"on_each_member's_sign": {"agree": 3, "disagree": 0}, "on_each_pair's_order": {"agree": 3, "disagree": 0}, "mean_difference": -0.0133, "mean_absolute_difference_as_percent_of_the_mean_size": 6.9, "mean_absolute_difference_in_changes_between_members_as_percent_of_their_mean_size": 6.6}}}, {"quantity": "the peak of the total cross section for ionisation by electrons, in Å²", "methods_and_checks": ["The binary-encounter-Bethe (BEB) model, on PySCF's Hartree–Fock orbitals with its threshold moved to DFT's ionisation energy, or on G₀W₀'s levels from ωB97X-D3(BJ). Both have core potentials beyond Ne. On 1 measured peak cross section of a transition metal's compound, BEB on Hartree–Fock's levels is off by 0.30 Å² (2.0%), but that is too few to judge."], "members": [{"member": "Hf(OEt)", "BEB on Hartree–Fock's levels": 13.3, "BEB on G₀W₀'s levels": 14.5}, {"member": "Hf(OEt)2", "BEB on Hartree–Fock's levels": 18.5, "BEB on G₀W₀'s levels": 21.1}, {"member": "Hf(OEt)3", "BEB on Hartree–Fock's levels": 24.8, "BEB on G₀W₀'s levels": 28.6}, {"member": "Hf(OEt)4", "BEB on Hartree–Fock's levels": 31.4, "BEB on G₀W₀'s levels": 35.7}], "agreement": {"BEB on G₀W₀'s levels against BEB on Hartree–Fock's levels": {"on_each_member's_sign": {"agree": 4, "disagree": 0}, "on_each_pair's_order": {"agree": 6, "disagree": 0}, "mean_difference": 2.98, "mean_absolute_difference_as_percent_of_the_mean_size": 13.5, "mean_absolute_difference_in_changes_between_members_as_percent_of_their_mean_size": 17.3}}}, {"quantity": "the mean static electronic polarisability, in Å³", "methods_and_checks": ["ωB97M-V without its VV10 term, in PySCF, with all electrons in x2c-TZVPPall and diffuse functions. The polarisability is the electronic part alone, from the dipole in small static fields. The check that follows covers only the members that are marked as within it. On 16 measured polarisabilities (of hydrides, halides, three metallocenes and OsO4), ωB97M-V is off by a mean of 0.31 Å³ (3.6%), which passes the limit of 6% that was set beforehand, as do its trends."], "members": [{"member": "Hf(OEt)", "ωB97M-V": 18.1}, {"member": "Hf(OEt)2", "ωB97M-V": 20.1}, {"member": "Hf(OEt)3", "ωB97M-V": 21.5}, {"member": "Hf(OEt)4", "ωB97M-V": 23.8}]}]}